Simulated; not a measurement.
{"formula": "BaGeSiS4", "space_group": "P2_1/m", "property": "point defect", "of": {"defect": "N on S's site", "site": ["S", "4f", 0.2857, 0.5049, 0.5933]}, "method": {"name": "r²SCAN+rVV10 supercell at one k-point, searched from several starting structures in PBEsol, corrected for its size, and set against HSE06's band edges", "program": "VASP 6.6.1, with our DFT code for the band edges and the permittivity, and pydefect 0.10.1 for the correction", "known_error": "Twenty-four acceptors' levels were 0.26 eV from measured ones on average, and mostly too deep, and localised holes were up to 0.8 eV too deep; formation energies were 0.5 eV off for Schottky and Frenkel pairs, nearly all in halides, and a like calculation of neutral oxygen vacancies was 0.8 eV off."}, "notes": ["N₂ is taken as no richer than at 1000 K and 1 bar, and all else is at 0 K.", "The remaining notes are on the crystal's structure and ground state.", "The gap in r²SCAN+rVV10 is typically 20 to 30% too narrow, by our tests."], "caution": "Some of these results are doubtful; see the notes after them.", "structure": {"cell": {"a": 7.4, "b": 6.544, "c": 7.726, "beta": 108.05}, "sites": [["Ba", "2e", 0.0119, 0.25, 0.2468], ["Ge", "2e", 0.4877, 0.25, 0.2361], ["Si", "2e", 0.3089, 0.25, 0.7722], ["S", "2e", 0.0718, 0.25, 0.8645], ["S", "2e", 0.585, 0.25, 0.9694], ["S", "4f", 0.2857, 0.5049, 0.5933]], "relaxed_in": "r²SCAN+rVV10", "starting_structure": "a calculated one from the Alexandria database"}, "values": {"host_band_gap_eV": 3.4, "stable_charges": [1, 0, -1], "transition_levels": [{"charges": "+1/0", "above_valence_band_eV": null, "below_conduction_band_eV": null}, {"charges": "0/-1", "above_valence_band_eV": 1.16, "below_conduction_band_eV": 2.24, "kind": "hole localised at the defect"}], "formation_energy_with_fermi_level_at_valence_band_top_eV": {"+1": 1.6, "0": 2.48, "-1": 3.64}, "formation_energy_with_fermi_level_in_mid_gap_eV": 1.94, "growth_for_these_energies": {"favours_the_defect": "most", "chemical_potentials_from_elements_at_0_K_eV": {"N": -1.49, "S": -0.63}, "in_equilibrium_with": ["the phases into which the crystal would decompose, in its place", "elemental Ge", "solid BaGe₂S₅ from the Materials Project", "solid Ba₂SiS₄ (structure by analogy)", "solid Si₃N₄ from the Materials Project"]}, "unpaired_electrons": {"+1": 0, "0": 1, "-1": 0}}, "ground_state": {"method": "r²SCAN+rVV10", "program": "our DFT code", "energy_above_hull_meV_per_atom": 30, "magnetic_order": "none"}, "notes_on_the_results": {"notes": ["Charges from +1 to −1 were calculated, in a supercell of 56 atoms whose images lie 11.0 Å apart. There, at one k-point, VASP relaxed ten defect structures with PBEsol, and then, with r²SCAN+rVV10, the best at each charge that the defect held. A relaxation stops, often at its first step in the second functional, once it is predicted to gain under 4 meV more in the first or 8 meV in the second, and that gain is counted. One that runs out of steps may have up to 50 meV left. The size correction (after Kumagai and Oba) uses a static permittivity of 7.6 to 13.4 by axis. Of three sites it is on the one that is lowest at a charge of −1, by 0.24 and 1.19 eV in PBEsol. Its other charges were started only there, and on another site its levels may differ.", "Aligned by the mean electrostatic potential, HSE06's valence-band top lies 0.39 eV below r²SCAN+rVV10's, and its conduction-band bottom 0.25 eV above r²SCAN+rVV10's, whose gap is 2.76 eV with the supercell's settings. Unless it is said below, a deep level stays put while those edges move, so its depth changes by that edge's shift.", "The level (+1/0) isn't settled, since if the localised hole comes out too deep, it comes out too near the valence band. The crossing (+1/−1) doesn't depend on that, and lies 1.02 eV above the valence-band top. At the level (0/−1) the hole is localised on and around one Ge (one with 1 N and 2 S neighbours). Its energy is taken from the orbital that it empties, in the distorted cell with that orbital filled, since r²SCAN would spread it out, and moves with the valence-band top from r²SCAN to HSE06. In our tests holes that spread this far over their neighbours came out 0.2 to 0.3 eV too deep in a cell of the usual size.", "At a charge of −1, it has 1 Si at 1.69 Å and 1 Ge at 1.87 Å, where S had 1 Si at 2.14 Å and 1 Ge at 2.40 Å, and lies 0.4 Å off the site. At a charge of +1, it has 1 Si at 1.71 Å and 1 Ge at 1.79 Å, where S had 1 Si at 2.14 Å and 1 Ge at 2.40 Å, and lies 0.6 Å off the site, and one S atom has moved 1.6 Å towards the defect's site. At a charge of 0 the defect has the localised hole. 34% of its orbital is on one Ge, with 25% on one N and 24% in all on two S nearby. The Ge's bond to N, of 1.87 Å, shortens by 0.04 Å, and its 2 bonds to S, of 2.56 Å, shorten by between 0.18 and 0.21 Å. The Ge moves 0.27 Å relative to those neighbours.", "These energies put the crystal 30 meV per atom above its competing phases, so the chemical potentials are those at which those phases coexist.", "The following capture's numbers are only for information, and aren't settled, since the carrier is loosely trapped, and in GaN such a one's emission came out 0.8 eV too low. At a charge of 0 the defect can capture an electron from the conduction-band bottom, which frees 2.24 eV. The atoms then move, by 4.3 amu^½ Å in mass-weighted distance, and give 0.70 eV to phonons, so the emission peaks at 1.54 eV. Of that relaxation, 0.19 eV is the correction for the cell's size, mostly for the ions' polarisation beyond it. The motion and its forces are only those within the cell. By the forces that set off that motion, the phonons' mean energy is 44 meV, and so the Huang–Rhys factor is 16. That makes the band 0.41 eV wide at half its height in the cold, and 0.50 eV at 300 K. The two states' parabolas cross 0.85 eV up, which is the classical barrier to capture without light. Any error in HSE06's gap passes into these energies.", "At a charge of +1 at least one starting structure didn't settle, or rearranged the whole cell, and is left out.", "By this method a hole also traps itself in the perfect crystal, by 0.30 eV, so no more than the rest of its depth binds it to the defect.", "These numbers aren't settled, and are only for information. Counted from the valence-band top, the runs put the level (+1/0) at 0.88 eV.", "The charge 0 is stable by only 0.14 eV, which is within this method's error, so it may not be stable at all. Only the nearest neighbours are listed, so longer bonds may be left out. HSE06 often makes so wide a gap too narrow, by a few tenths of an eV or, in the widest, by over 2 eV, so levels may lie further from one edge or both than is given, and one just inside the true gap may be missed. The edges' error also passes into the formation energies of charged states, and of those with a shallow or localised carrier."]}, "run_times": {"this_property": ["Our DFT code, r²SCAN single point (14 atoms, 24 k-points): 8 s on 4 vCPUs (Intel Xeon).", "Our DFT code, r²SCAN single point (14 atoms, 120 k-points): 7 s on 16 vCPUs (Intel Xeon).", "Our DFT code, r²SCAN single point with band energies, 2 runs (14 atoms, 24 k-points): 7 s (bands at 40 k-points) and 20 s (bands at 85 k-points) on 16 vCPUs (Intel Xeon).", "Our DFT code, r²SCAN single point with band energies, 3 runs (14 atoms): from 15 s (24 k-points, bands at 20 k-points) to 22 s (24 k-points, bands at 36 k-points) on 4 vCPUs (Intel Xeon), summing to 54 s.", "Our DFT code, HSE06 single point with band energies (14 atoms, 24 k-points, bands at 4 k-points): 6.1 min on 16 vCPUs (Intel Xeon).", "Our DFT code, r²SCAN DFPT Γ-point phonons, permittivity and Born charges with their ground state (14 atoms, 40 k-points, 144-point k-mesh for the field's response in a reduced basis): 6.1 min on 16 vCPUs (Intel Xeon).", "pydefect, finite-size charge corrections, 14 runs: 2 to 3 s each on 4 vCPUs (Intel Xeon), summing to 32 s.", "Its runs, timed or not, include those on the perfect crystal, and any on an element, but not those behind its hull of competing phases."]}}